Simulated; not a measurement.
{"formula": "K3SeBrF6", "space_group": "P4/mbm", "property": "spin–orbit splittings at the band edges", "method": {"name": "r²SCAN with spin–orbit coupling", "program": "dft", "known_error": "In our tests on 11 semiconductors with no atom heavier than tellurium, r²SCAN's split-off energies were typically 5% under the measured ones (in Carrier and Wei, arXiv:cond-mat/0403409), while its gaps are usually too narrow, and its spin splittings have had only one test against measurement (Sakano et al., arXiv:1205.3005)."}, "notes": ["The bands, and so the gap, were made self-consistent with spin–orbit coupling, with no atom moved.", "The crystal has an inversion, which with time reversal keeps every level twofold, so no band's spins are split.", "The remaining notes are on the crystal's structure and ground state.", "The gap of a halide in r²SCAN is typically 25 to 35% too narrow, by our tests."], "structure": {"cell": {"a": 8.358, "c": 6.123}, "sites": [["K", "2a", 0, 0, 0], ["K", "4h", 0.1647, 0.6647, 0.5], ["Se", "2d", 0, 0.5, 0], ["Br", "2b", 0, 0, 0.5], ["F", "4g", 0.1643, 0.6643, 0], ["F", "8k", 0.3877, 0.8877, 0.2346]], "relaxed_in": "r²SCAN", "starting_structure": "a calculated one from the Open Quantum Materials Database"}, "values": {"r²SCAN_gap_without_the_coupling_eV": 4.49, "r²SCAN_gap_with_the_coupling_eV": 4.44, "valence_top_at": "Z", "conduction_bottom_at": "M", "valence_spin_splitting_meV": 0, "valence_spin_splitting_coefficient_α_eV_Å": 0, "conduction_spin_splitting_meV": 0, "conduction_spin_splitting_coefficient_α_eV_Å": 0}, "ground_state": {"method": "r²SCAN", "program": "dft", "energy_above_hull_meV_per_atom": 51, "magnetic_order": "none"}, "notes_on_the_results": {"notes": ["Without the coupling, neither edge is a threefold level that lies clear of the other bands, so no split-off energy is given."]}, "run_times": {"this_property": ["r²SCAN+SOC single point with band energies (22 atoms, 24 k-points, with a search for the band edges over many further k-points): 32 s on 16 vCPUs (Intel Xeon)."]}}